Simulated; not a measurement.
{"formula": "Ba3CdTa2O9", "space_group": "P-3m1", "property": "Seebeck coefficient against doping and temperature", "of": {"carriers": "holes"}, "method": {"name": "Boltzmann equation at a constant relaxation time, on r²SCAN's bands with spin–orbit coupling", "program": "The DFT code and BoltzTraP2 26.3.1", "known_error": "In our only tests with gaps over 1 eV in r²SCAN, on three oxides and TiCoSb, whose gaps reach 2.2 eV, it fell short of all 14 measured coefficients, typically by a third."}, "notes": ["BoltzTraP2 interpolated the bands from 138 k-points that symmetry leaves distinct, and misses further points near the edges by about 3 meV.", "Each mass is that of one parabolic band with as many holes and the same conductivity or Seebeck coefficient.", "The values without an axis are for grains of all orientations side by side.", "While one sign of carrier conducts, the coefficient depends on how the relaxation time changes with energy, and not on its length. The second set of values has scattering in proportion to the density of states, which in doped crystals missed measurements by more, nearly always falling short, and sometimes had the wrong sign.", "Doping only moves the Fermi level in the static crystal's bands, which is crude at 10²¹ per cm³. Phonon drag and polarons are left out, and whether the crystal can be so doped or so heated isn't calculated.", "The remaining notes are on the crystal's structure and ground state.", "In a wide-gap oxide of Ti, V, Nb, Ta, Mo or W, the gap in r²SCAN is typically 0 to 15% below the measured edge of absorption, by our tests.", "With spin–orbit coupling a gap in r²SCAN is usually too narrow, so it needn't be nearer the real one than the gap without."], "caution": "Some of these results are doubtful; see the notes after them.", "values": {"net_doping_per_cm3": [1e+18, 1e+19, 1e+20, 1e+21], "seebeck_coefficient_microvolt_per_K": {"300 K": [709, 512, 323, 161], "600 K": [822, 624, 426, 235], "900 K": [861, 663, 465, 268]}, "seebeck_coefficient_with_scattering_by_density_of_states_microvolt_per_K": {"300 K": [511, 315, 142, 51], "600 K": [691, 493, 299, 135], "900 K": [777, 579, 382, 197]}, "seebeck_coefficient_by_axis_microvolt_per_K": {"a": {"300 K": [707, 510, 322, 162], "600 K": [823, 624, 427, 236], "900 K": [863, 664, 466, 269]}, "c": {"300 K": [714, 517, 325, 159], "600 K": [821, 622, 425, 233], "900 K": [858, 660, 462, 264]}}, "conductivity_over_relaxation_time_1e18_per_ohm_m_s": {"300 K": [0.023, 0.22, 2.2, 18], "600 K": [0.015, 0.15, 1.5, 14], "900 K": [0.011, 0.12, 1.1, 11]}, "conductivity_over_relaxation_time_by_axis_1e18_per_ohm_m_s": {"a": {"300 K": [0.023, 0.23, 2.2, 19], "600 K": [0.015, 0.15, 1.5, 14], "900 K": [0.012, 0.12, 1.2, 11]}, "c": {"300 K": [0.021, 0.21, 2.1, 18], "600 K": [0.014, 0.14, 1.4, 13], "900 K": [0.011, 0.11, 1.1, 10]}}, "fermi_level_below_the_valence_band_top_eV": {"300 K": [-0.12, -0.06, 0.0, 0.08], "600 K": [-0.34, -0.22, -0.1, 0.02], "900 K": [-0.59, -0.41, -0.23, -0.04]}, "conductivity_mass_in_electron_masses": {"300 K": [1.2, 1.3, 1.3, 1.5], "600 K": [1.9, 1.9, 1.9, 2.0], "900 K": [2.5, 2.5, 2.5, 2.6]}, "seebeck_mass_in_electron_masses": {"300 K": [5.3, 5.4, 5.7, 6.8], "600 K": [6.4, 6.4, 6.4, 6.5], "900 K": [5.8, 5.8, 5.7, 5.6]}, "highest_power_factor_over_relaxation_time_1e10_W_per_m_K2_s": {"300 K": 48, "600 K": 76, "900 K": 78}, "doping_at_that_power_factor_per_cm3": {"300 K": 1e+21, "600 K": 1e+21, "900 K": 1e+21}, "seebeck_coefficient_at_that_power_factor_microvolt_per_K": {"300 K": 161, "600 K": 235, "900 K": 268}, "gap_of_these_bands_eV": 3.96}, "structure": {"cell": {"a": 5.885, "c": 7.273}, "sites": [["Ba", "1a", 0, 0, 0], ["Ba", "2d", "1/3", "2/3", 0.3369], ["Cd", "1b", 0, 0, 0.5], ["Ta", "2d", "1/3", "2/3", 0.832], ["O", "3e", 0.5, 0, 0], ["O", "6i", 0.1767, 0.8233, 0.6864]], "relaxed_in": "r²SCAN", "starting_structure": "a calculated one from the Materials Project"}, "ground_state": {"method": "r²SCAN", "program": "dft", "energy_above_hull_meV_per_atom": 0, "magnetic_order": "none"}, "notes_on_the_results": {"notes": ["The bands have a gap of 3.96 eV, against a gap of 4.10 eV without spin–orbit coupling.", "Within 0.3 eV of their top, the valence bands have maxima at A (one valley), at a point near k = (0.31, 0, 0.15) (6 valleys, 0.04 eV lower), at A (one valley, shared by 2 bands, 0.08 eV lower), at A (one valley, 0.10 eV lower) and further off at other points. Here k is in the reciprocal axes of the conventional cell. Valleys with a barrier of under 15 meV between them count as one.", "The highest power factor is sought among the dopings of 10¹⁷ to 10²¹ per cm³ that give the coefficient the carriers' own sign, and leave the Fermi level within 0.5 eV of the gap. At 300, 600 and 900 K it is still rising at one of those limits."]}, "run_times": {"this_property": ["r²SCAN+SOC single point with band energies, 2 runs (15 atoms, 4×4×4 k-mesh): 10 s (bands at 31 k-points) and 26 s (bands at 143 k-points) on 16 vCPUs.", "BoltzTraP2, band interpolation and Boltzmann transport (15 atoms, 16 bands, 138 irreducible k-points): 4 s on 4 vCPUs (AMD EPYC).", "BoltzTraP2, band interpolation and search for valleys (15 atoms, 16 bands, 138 irreducible k-points): 2 s on 4 vCPUs (AMD EPYC).", "Together these used 10 vCPU-minutes."]}}